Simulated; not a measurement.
{"formula": "BaCuTeF", "space_group": "P4/nmm", "property": "vacancy", "of": {"defect": "Ba vacancy", "charge": 0}, "method": {"name": "r²SCAN supercell, relaxed in a fixed cell", "program": "dft", "known_error": "In 25 pure metals the vacancy's energy was 0.3 eV from the measured one on average and up to 1.1 eV off, and five vacancies other than O's in compounds with a gap were 0.2 to 1.1 eV too low; no alloy or metallic compound was checked, and of magnetic compounds only two oxides, whose O vacancies were 0.3 and 0.9 eV too high."}, "notes": ["It is in a supercell of 64 atoms that repeats every 12.5 Å.", "In the compound the chemical potential of Ba is at most its element's, and wherever it is lower, the vacancy costs less by as much.", "Only the neutral defect was calculated, though in a crystal with a gap a charged one may cost less.", "The values leave out spin–orbit coupling.", "The remaining notes are on the crystal's structure and ground state.", "r²SCAN puts Cu's and Ag's filled d levels too high, so such a compound's gap is typically 0.6 to 1.1 eV too narrow, and can close.", "With spin–orbit coupling a gap in r²SCAN is usually too narrow, so it needn't be nearer the real one than the gap without."], "caution": "Some of these results are doubtful; see the notes after them.", "values": {"formation_energy_with_its_atom_put_in_its_element_eV": 4.78, "the_same_with_no_atom_moved_eV": 5.82, "element_as": "bcc Ba (space group Im-3m)", "change_of_net_moment_muB": 0.0}, "structure": {"origin_choice": 2, "cell": {"a": 4.422, "c": 9.415}, "sites": [["Ba", "2c", 0.25, 0.25, 0.3433], ["Cu", "2a", 0.75, 0.25, 0], ["Te", "2c", 0.25, 0.25, 0.8401], ["F", "2b", 0.75, 0.25, 0.5]], "relaxed_in": "r²SCAN", "starting_structure": "a calculated one from the Materials Project"}, "ground_state": {"method": "r²SCAN", "program": "dft", "energy_above_hull_meV_per_atom": 0, "magnetic_order": "none"}, "notes_on_the_results": {"notes": ["Relaxing moves the nearest atoms: 4 F by 0.35 Å outwards.", "The crystal's gap in r²SCAN is 1.23 eV, and the vacancy leaves 2.0 holes in the valence band or near it. Electrons or holes crowd the band of so small a cell, and an estimate of that, 0.10 eV, has been taken off the energy.", "Many real oxides, nitrides and halides trap a hole on one or two anions beside a cation's vacancy, and a functional without exact exchange tends to spread it. So such a vacancy's empty levels may lie much deeper in the gap, and nothing here shows that it is a shallow acceptor.", "A learned potential (PET-OMat) gave DFT its first guess. It finds the crystal itself ready to distort, which may be its own error, so it didn't look for other minima, and one may be lower. From the undistorted crystal, DFT reached the same energy. A further starting structure for DFT had a new bond between two of the vacancy's anions. That gave no clearly lower form."]}, "run_times": {"this_property": ["The learned potential PET-OMat, relaxations of a supercell with a vacancy (63 atoms, 1 defect position): 49 s on 16 vCPUs (AMD EPYC).", "r²SCAN relaxation in a fixed cell, 4 runs (9 k-points): from 31 s (63 atoms, 5 steps) to 87 s (63 atoms, 9 steps) on 16 vCPUs (AMD EPYC), summing to 3.6 min.", "r²SCAN single point, 8 runs: from 23 s (63 atoms, 16 k-points) to 63 s (63 atoms, 9 k-points, spin-polarised) on 16 vCPUs (AMD EPYC), summing to 5.8 min.", "r²SCAN single point, 2 runs: 7 s (8 atoms, 72 k-points) and 67 s (63 atoms, 9 k-points) on 4 vCPUs (AMD EPYC).", "r²SCAN single point (8 atoms, 128 k-points): 6 s on 4 vCPUs (AMD EPYC).", "Together these used 2.8 vCPU-hours.", "Its runs, timed or not, include those on the perfect crystal, but not any shared ones behind its element's energy."]}}